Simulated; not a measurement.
{"property": "capture of carriers at a defect's level", "host": "wurtzite ZnO", "formula": "ZnO", "space_group": "P6_3mc", "defect": "N on a site of O next to a vacancy of Zn", "symbol": "N_O–v_Zn", "level": "(0/-1)", "method": "Every value is calculated by DFT, and not measured, in our plane-wave PAW DFT code. Each is under its method's name: the screened hybrid HSE06; DD-r²SCAN, which is r²SCAN with a share of 1/ε∞ = 0.229 of unscreened exact exchange; the middle-range hybrid HISS; or plain r²SCAN, whose gap is too narrow. The cell has 140 sites, on r²SCAN's lattice, with one mean-value k-point and smooth cutoffs centred on 510 eV (HSE06 and HISS) and 540 eV (DD-r²SCAN and r²SCAN). Each charge's start came from a search of many sites, shapes and spins in r²SCAN and HSE06, on an earlier build. HSE06 relaxed those starts. To find two states that a downhill path joins, one charge's structure is then given the other charge and relaxed. Each method relaxed both states at those spins, and followed each along the line through the minima, with closed shells kept unpolarised. Lower electronic states were searched for at both minima's structures, and not at the other points. The points take a looser SCF tolerance than the default, which moved a test's energy by under 0.2 meV. Where the carrier leaves its orbital on the defect, the difference of the two curves is extended as a straight line. Levels have Kumagai and Oba's correction (Phys. Rev. B 89, 195205), and count from that method's own band edges. The ions beyond the cell are added, as a second vibration that a point charge displaces, to the relaxation energies, Huang–Rhys factors, light, barriers and cross-sections. Cross-sections follow Alkauskas, Yan and Van de Walle (Phys. Rev. B 90, 075202), on each method's anharmonic curves. All take HSE06's electron–phonon coupling with the bands within 26 meV of the edge, uncorrected for the cell's charge, and a point charge's Sommerfeld factor at HSE06's harmonic mean mass. That analysis is by our own code. There is no spin–orbit coupling, dispersion term, vibrational entropy or narrowing of the gap by vibrations.", "lab_check": {"result": "This kind missed most of the marks that were set before it was compared with measurements. Only its levels passed. The figures are HSE06's, mostly for Si, Ge and GaN, and no gate oxide or silicon nitride was checked.", "levels": "Passed in HSE06 and DD-r²SCAN, and missed in the other two. 55 of 57 were found, and missed by 0.13 eV on average (10% of the gap), and by up to 0.67. DD-r²SCAN's missed by 0.13, HISS's by 0.18 and r²SCAN's by 0.28. Differences within a host missed by 0.14 eV, which is 90% of their mean size, though those over 0.2 eV had the right sign in 93% of pairs. The only three in oxides (Ga₂O₃ and ZnO) were all about 0.4 eV too shallow (34 to 71% of their depth). HSE06's gaps of GaN and AlN are 8% too narrow, and the other hybrids' 5 to 16% too wide. Oxides' gaps may be further off.", "relaxation_energies": "Missed. 20 were too large by 0.17 eV on average (53% of the measured mean), as an offset and not a factor, and the other hybrids' were larger still. In GaN about 0.07 eV of that comes from how the measured ones are defined. Changes within a host were good to 28%, and those over 0.1 eV had the right sign in 96% of pairs. Ten phonon energies were 37% too low, largely as they leave out the ions beyond the cell.", "light": "Missed. All 16 energies were too low, by 0.45 eV on average (17%; DD-r²SCAN's missed by 12% and HISS's by 11%) and by up to 1.3 in ZnO, though changes over 0.2 eV within a host all had the right sign. Ten widths in GaN were within 11% on average, but their order was unreliable.", "cross_sections": "Missed badly. 30 of 44 got a value. The 16 that release under three times their relaxation energy were off by a median factor of 10, and by up to 10⁵. The other 14 were off by a median factor of about 6,000, and by up to 10¹⁰ or more, nearly all too low, as were all 7 at attractive centres.", "barriers": "Missed. The cross-sections' own had a value for only 11, which missed by 0.02 eV on average, or as much as their size. Of the 16 classical barriers on the curves, 8 were under 0.1 eV, and the rest were 0.12 to 2.3 eV. So a high barrier or a small cross-section here doesn't show that the real capture is slow."}, "known_error": "A random sample, of 69 levels of 25 defects, was repeated in HSE06 in a cell about twice as large, at one k-point. In gaps over 2 eV the levels moved by 0.3% of the gap on average, the relaxation energies by 1.5% of their mean and the barriers by 5% of theirs. In narrower gaps those were 1.3%, 7% and 27%, the last mostly in a few cases. Cross-sections typically moved under twofold, but at worst by over 10⁵ (in Ge). By the later, fuller set of those repeats, about one in nine distances between the minima, and one in seven Huang–Rhys factors, moved by 10% or more. Searching 26 crossings in all coordinates changed their barriers by about 20% of their mean, and lowered 5 by over 0.1 eV. In a small cell, VASP's HSE06 repeated 172 sums of the two relaxation energies to 0.3% of their mean in the wider gaps, and to 0.5% in the narrower. In one more it ended in another electronic state, and was 55% higher. A barrier that rests on an extended curve is rough. Searching 61 defects again, with three times the random moves, found a lower state at 7 of their 183 stable charges (4%).", "definitions": "Q is the mass-weighted distance along the straight line from the higher charge's minimum (x = 0) to the lower's (x = 1). A charge's relaxation energy is its energy at the other's structure above its own minimum. Its phonon energy is from the cell's curvature along Q about that minimum, and its Huang–Rhys factor counts the phonons in its relaxation. A barrier on the curves is the least classical energy at which the two states meet, with the carrier at its band's edge. Tunnelling or a crossing off the line can make a real activation energy far lower, and a repulsive centre's field adds to it. Marcus's is (released − λ)²/4λ, for the mean relaxation energy λ, where the two are within twofold. A capture is inverted if it releases more than the final charge's relaxation energy. Light's energies are vertical ones, between the level and that band's edge. They're given where they lie in the gap and both charges keep the carrier on the defect, and don't show that it glows. A width is at half height, for a Gaussian. It takes one vibration along the line for all those in the cell, and so is narrower than they would give wherever soft and stiff ones both take part. A cross-section is for direct capture by many phonons alone, into one final structure, and is the coefficient over √(3kT/m), with the density-of-states mass. It leaves out capture through excited or hydrogen-like states, other vibrations, Auger capture and light, so a real one can be far larger. The carrier is taken to be in its band, though many oxides trap holes by themselves. A host's atom between the sites, with an empty site beside it, has sometimes just swung aside by about 1 Å, with its bonds whole. A small v is a vacancy.", "notes_with_values_in_HSE06_unless_they_name_another_method": ["Some of these results are doubtful; see the notes after them."], "band_gap_eV": {"HSE06": 2.54, "DD-r²SCAN": 3.35, "HISS": 3.46, "r²SCAN": 1.26}, "level_above_valence_band_eV": {"HSE06": 0.73, "DD-r²SCAN": 1.24, "HISS": 1.26, "r²SCAN": 0.19}, "distance_between_the_minima_u½Å": {"HSE06": 2.55, "DD-r²SCAN": 2.69, "HISS": 2.76, "r²SCAN": 0.72}, "longest_move_of_an_atom_Å": {"HSE06": 0.15, "DD-r²SCAN": 0.17, "HISS": 0.18, "r²SCAN": 0.04}, "part_of_each_relaxation_energy_from_ions_beyond_the_cell_eV": 0.21, "states": [{"charge": 0, "net_spin_μB": 1, "structure_in_HSE06": "One N lies on a 4-fold site of O, with 3 Zn at 1.97 to 2.15 Å. A 4-fold site of Zn is empty, 2.18 Å from the N.", "relaxation_energy_eV": {"HSE06": 0.56, "DD-r²SCAN": 0.76, "HISS": 0.92, "r²SCAN": 0.24}, "phonon_energy_meV": {"HSE06": 24, "DD-r²SCAN": 26, "HISS": 27, "r²SCAN": 22}, "Huang_Rhys_factor": {"HSE06": 17.0, "DD-r²SCAN": 25.0, "HISS": 29.0, "r²SCAN": 4.3}}, {"charge": -1, "net_spin_μB": 2, "structure_in_HSE06": "One N lies on a 4-fold site of O, with 3 Zn at 1.96 to 2.15 Å. A 4-fold site of Zn is empty, 2.19 Å from the N.", "relaxation_energy_eV": {"HSE06": 0.86, "DD-r²SCAN": 0.98, "HISS": 1.08, "r²SCAN": 0.25}, "phonon_energy_meV": {"HSE06": 31, "DD-r²SCAN": 32, "HISS": 33, "r²SCAN": 26}, "Huang_Rhys_factor": {"HSE06": 24.0, "DD-r²SCAN": 27.0, "HISS": 29.0, "r²SCAN": 4.6}}], "electron_capture": {"reaction": "N_O–v_Zn(0) + e⁻ → N_O–v_Zn(-1)", "centre": "neutral", "energy_released_eV": {"HSE06": 1.81, "DD-r²SCAN": 2.11, "HISS": 2.21, "r²SCAN": 1.07}, "barrier_rests_on_an_extended_curve_in": "HSE06, DD-r²SCAN and HISS", "Marcus's_barrier_eV": {"HSE06": 0.42, "DD-r²SCAN": 0.44, "HISS": 0.36, "r²SCAN": 0.7}, "emitted_light_eV": {"HSE06": 0.95, "DD-r²SCAN": 1.13, "HISS": 1.12, "r²SCAN": 0.82}, "its_width_at_0_K_eV": {"HSE06": 0.44, "DD-r²SCAN": 0.46, "HISS": 0.48, "r²SCAN": 0.3}, "absorbed_light_that_frees_the_carrier_eV": {"HSE06": 2.37, "DD-r²SCAN": 2.87, "HISS": 3.12}, "direct_multiphonon_cross_section_at_300_K_cm²": {"HSE06": 3.2e-19, "DD-r²SCAN": 6.3e-20, "HISS": 1.1e-19, "r²SCAN": 1.5e-21}, "its_range_among_the_hybrids_in_decades": 0.7, "in_HSE06": {"coupling_eV_per_u½Å": 0.0039, "coupling_taken_at": "N_O–v_Zn(-1)", "Sommerfeld_factor_at_300_K": 1.0, "coefficient_at_300_K_cm³_per_s": 7.5e-12, "cross_section_cm²": {"150 K": 5.1e-20, "450 K": 1.2e-18}, "its_activation_energy_near_300_K_eV": 0.08}}, "hole_capture": {"reaction": "N_O–v_Zn(-1) + h⁺ → N_O–v_Zn(0)", "centre": "attractive", "energy_released_eV": {"HSE06": 0.73, "DD-r²SCAN": 1.24, "HISS": 1.26, "r²SCAN": 0.19}, "barrier_rests_on_an_extended_curve_in": "HSE06, DD-r²SCAN and HISS", "barrier_on_the_curves_eV": {"HSE06": 0.03, "DD-r²SCAN": 0.07, "HISS": 0.04, "r²SCAN": 0.0}, "Marcus's_barrier_eV": {"HSE06": 0.0, "DD-r²SCAN": 0.04, "HISS": 0.02, "r²SCAN": 0.0}, "emitted_light_eV": {"HSE06": 0.17, "DD-r²SCAN": 0.48, "HISS": 0.34}, "absorbed_light_that_frees_the_carrier_eV": {"HSE06": 1.6, "DD-r²SCAN": 2.22, "HISS": 2.34, "r²SCAN": 0.44}, "doubts_on_the_cross_section": "A value over 2.5e-14 cm² passes what s-wave scattering allows at 300 K, so it only shows that the capture is very fast.", "direct_multiphonon_cross_section_at_300_K_cm²": {"HSE06": 7.6e-13, "DD-r²SCAN": 1.8e-13, "HISS": 4.4e-13, "r²SCAN": 1.7e-13}, "its_range_among_the_hybrids_in_decades": 0.6, "in_HSE06": {"coupling_eV_per_u½Å": 0.056, "coupling_taken_at": "N_O–v_Zn(0)", "Sommerfeld_factor_at_300_K": 15.0, "coefficient_at_300_K_cm³_per_s": 6.8e-06, "cross_section_cm²": {"150 K": 1.4e-12, "450 K": 5.4e-13}, "its_activation_energy_near_300_K_eV": -0.02}}, "agreement_between_methods": {"the_level_lies": {"in the gap's lower half": "HSE06, DD-r²SCAN, HISS and r²SCAN"}, "the_lower_barrier_on_the_curves_is": {"the hole's": "HSE06, DD-r²SCAN, HISS and r²SCAN"}, "the_electron's_capture_is": {"inverted": "HSE06, DD-r²SCAN, HISS and r²SCAN"}, "the_hole's_capture_is": {"inverted": "HSE06, DD-r²SCAN and HISS", "not inverted": "r²SCAN"}, "range_of_λ_among_the_hybrids_as_percent_of_its_mean": 33}, "atoms_in_HSE06": {"orbital_that_takes_the_carrier": "By Löwdin's projections at x = 0.5 and one k-point, which can make like atoms differ, it has 68% on O3 (mostly p), and 4% on the half of the atoms that is furthest from the defect.", "bonds_and_near_distances_that_change_most_Å_from_0_to_-1": ["O2–O1 3.422 → 3.550", "Zn4–O3 2.010 → 1.885", "O3–Zn6 2.003 → 1.881", "Zn5–O3 2.006 → 1.886", "O2–N1 3.440 → 3.526", "O3–N1 3.633 → 3.564", "Zn5–O5 1.962 → 2.022", "Zn4–O4 1.934 → 1.988", "Zn6–O6 1.952 → 2.004"], "shortest_distances_between_a_vacancy's_neighbours_Å": ["O–N 3.44 → 3.53 (3.21 in the perfect crystal)", "O–O 3.42 → 3.55 (3.21 in the perfect crystal)", "O–O 3.52 → 3.55 (3.21 in the perfect crystal)", "O–O 3.54 → 3.53 (3.24 in the perfect crystal)", "O–N 3.52 → 3.57 (3.24 in the perfect crystal)", "O–N 3.63 → 3.56 (3.24 in the perfect crystal)"], "columns": "atom | place at x = 0, in Å from the defect's middle | move to x = 1, in Å | moments at x = 0 and 1, in μB | Bader charges likewise", "nearest_atoms": ["N1 | 0.01 1.04 -0.32 | -0.01 0.01 0.01 | 1.47 1.47 | -0.72 -0.72", "Zn1 | 1.72 1.76 0.34 | 0.01 -0.03 -0.01 | 0.07 0.07 | 1.28 1.28", "Zn2 | -1.74 1.74 0.31 | -0.01 0.00 0.01 | 0.08 0.08 | 1.29 1.28", "O1 | -1.71 -2.03 -0.35 | -0.07 -0.01 -0.01 | -0.01 0.01 | -1.28 -1.29", "O2 | 0.02 -1.03 2.43 | -0.03 0.01 0.12 | 0.00 0.01 | -1.28 -1.29", "Zn3 | -0.04 0.82 -2.45 | 0.02 -0.03 0.01 | 0.11 0.11 | 1.30 1.30", "O3 | 1.83 -2.10 -0.40 | -0.07 0.05 0.04 | -0.82 0.01 | -0.77 -1.29", "O4 | -0.02 -1.04 -2.93 | 0.01 -0.01 -0.01 | 0.02 0.03 | -1.29 -1.29", "Zn4 | 1.58 -1.97 -2.39 | 0.02 -0.01 0.15 | -0.02 0.00 | 1.32 1.30", "Zn5 | 1.58 -3.94 0.36 | 0.01 0.14 -0.05 | -0.02 0.00 | 1.32 1.30", "Zn6 | 3.31 -0.99 0.37 | -0.10 -0.07 -0.05 | -0.02 0.00 | 1.32 1.30", "O5 | 3.22 -4.78 -0.31 | 0.01 -0.03 0.01 | -0.03 0.00 | -1.30 -1.31", "O6 | 4.84 -1.98 -0.32 | 0.04 0.01 0.01 | -0.03 0.00 | -1.29 -1.31"]}, "curves_in_HSE06": {"columns": "x | Q in u½Å | the cell's energy in eV above its own minimum, of N_O–v_Zn(0) | of N_O–v_Zn(-1). Brackets mark a point that the curve leaves out, as one charge's electrons are changing their state there or before it, and a dash one that wasn't obtained.", "points": ["-2.42 | -6.17 | 2.585 | (3.890)", "-1.75 | -4.46 | 1.388 | (2.626)", "-1.13 | -2.89 | 0.595 | (1.771)", "-0.56 | -1.43 | 0.147 | (1.252)", "0.00 | 0.00 | 0.000 | 0.656", "0.25 | 0.64 | 0.028 | 0.380", "0.50 | 1.27 | 0.107 | 0.173", "0.75 | 1.91 | 0.224 | 0.044", "1.00 | 2.55 | 0.352 | 0.000", "1.45 | 3.69 | (0.567) | 0.152", "1.88 | 4.79 | – | 0.616", "2.31 | 5.88 | – | 1.417", "2.74 | 6.99 | – | 2.619"]}, "host_crystal": {"primitive_cell_Å": ["3.2354 0.0000 0.0000", "-1.6177 2.8020 0.0000", "0.0000 0.0000 5.2115"], "supercell_matrix": [[2, 4, -1], [1, -3, -1], [-4, -3, -1]], "nearest_image_Å": 12.4, "means_over_directions_in_r²SCAN": {"optical_permittivity": 4.36, "static_permittivity": 9.08, "mean_longitudinal_optical_phonon_meV": 70}, "masses_of_one_band_and_valley_in_HSE06": {"electron": {"density_of_states": 0.25, "harmonic_mean": 0.25}, "hole": {"density_of_states": 1.7, "harmonic_mean": 0.7}}}, "notes_on_the_results": {"notes_with_values_in_HSE06_unless_they_name_another_method": ["This N_O–v_Zn(0) lies 1.37 eV above the lowest that was found at that charge, and so is metastable. The level between the two charges' lowest states is at 2.10 eV from the valence band's edge.", "N_O–v_Zn(0) is never the lowest charge (a negative U), by at least 0.12 eV: +1 and -2 are equal at 1.84 eV from the valence band's edge.", "N_O–v_Zn(0) has opposed moments, and may be a broken-symmetry stand-in for its true spin state.", "N_O–v_Zn(-1) is never the lowest charge (a negative U), by at least 0.39 eV: +1 and -2 are equal at 1.84 eV from the valence band's edge.", "In HSE06 and DD-r²SCAN N_O–v_Zn(-1) changes its electronic state on the way to the conduction band, probably as its remaining hole hops to the carrier's atom. Its curve is extended from before that change.", "In DD-r²SCAN the carrier changes its orbital on the defect between the minima. The curves keep to one orbital, so barriers beyond that change are less sure."]}, "run_times": ["HSE06 relaxation and search for lower electronic states in our DFT code, 4 runs (139 atoms): 20 to 53 s each on one H100.", "HSE06 in our DFT code: both charges' relaxations, the points of both curves, and the searches for lower electronic states (139 atoms): 316 s on one H100.", "HSE06 relaxation of the perfect supercell, and band edges in the primitive cell, in our DFT code (140 atoms): 13 s on one H200.", "HSE06 electron–phonon couplings with the band edges in our DFT code (139 atoms): 149 s on one H100.", "DD-r²SCAN in our DFT code: both charges' relaxations, the points of both curves, and the searches for lower electronic states (139 atoms): 368 s on one H100.", "DD-r²SCAN relaxation of the perfect supercell, and band edges in the primitive cell, in our DFT code (140 atoms): 17 s on one H200.", "HISS in our DFT code: both charges' relaxations, the points of both curves, and the searches for lower electronic states (139 atoms): 426 s on one H100.", "HISS relaxation of the perfect supercell, and band edges in the primitive cell, in our DFT code (140 atoms): 26 s on one H200.", "r²SCAN in our DFT code: both charges' relaxations, the points of both curves, and the searches for lower electronic states (139 atoms): 1,403 s on 32 vCPUs (Intel Xeon 6975P-C).", "r²SCAN relaxation of the perfect supercell, and band edges in the primitive cell, in our DFT code (140 atoms): 12 s on 32 vCPUs (AMD EPYC)."]}